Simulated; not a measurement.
{"formula": "La2OS2", "space_group": "P2_1/c", "property": "Seebeck coefficient against doping and temperature", "of": {"carriers": "holes"}, "method": {"name": "Boltzmann equation at a constant relaxation time, on r²SCAN's bands with spin–orbit coupling", "program": "The DFT code and BoltzTraP2 26.3.1", "known_error": "In our only tests with gaps over 1 eV in r²SCAN, on three oxides and TiCoSb, whose gaps reach 2.2 eV, it fell short of all 14 measured coefficients, typically by a third. Our checks add no k-points between the lines that a note describes, so a value can occasionally be off by several times what they show, above all where many bands cross near an edge, as in a supercell."}, "notes": ["Each mass is that of one parabolic band with as many holes and the same conductivity or Seebeck coefficient.", "While one sign of carrier conducts, the coefficient depends on how the relaxation time changes with energy, and not on its length. The second set of values has scattering in proportion to the density of states, which in doped crystals missed measurements by more, nearly always falling short, and sometimes had the wrong sign.", "The highest power factor is sought among the dopings of 10¹⁷ to 10²¹ per cm³ that give the coefficient the carriers' own sign, and leave the Fermi level within 0.5 eV of the gap.", "Doping only moves the Fermi level in the static crystal's bands, which is crude at 10²¹ per cm³. Phonon drag and polarons are left out, and whether the crystal can be so doped or so heated isn't calculated.", "The remaining notes are on the crystal's structure and ground state.", "The gap in r²SCAN is typically 20 to 30% too narrow, by our tests."], "caution": "Some of these results are doubtful; see the notes after them.", "values": {"net_doping_per_cm3": [1e+18, 1e+19, 1e+20, 1e+21], "seebeck_coefficient_microvolt_per_K": {"300 K": [601, 403, 210, 45], "600 K": [672, 473, 276, 95], "900 K": [717, 519, 321, 136]}, "seebeck_coefficient_with_scattering_by_density_of_states_microvolt_per_K": {"300 K": [550, 354, 174, 22], "600 K": [635, 437, 242, 56], "900 K": [676, 478, 280, 87]}, "seebeck_coefficient_by_axis_microvolt_per_K": {"best conducting": {"300 K": [600, 402, 209, 39], "600 K": [665, 466, 269, 81], "900 K": [704, 505, 307, 116]}, "second": {"300 K": [610, 413, 222, 60], "600 K": [693, 494, 298, 121], "900 K": [745, 547, 350, 165]}, "third": {"300 K": [570, 374, 193, 107], "600 K": [736, 539, 350, 210], "900 K": [826, 628, 432, 247]}}, "conductivity_over_relaxation_time_1e18_per_ohm_m_s": {"300 K": [0.019, 0.19, 1.8, 13], "600 K": [0.015, 0.15, 1.4, 11], "900 K": [0.012, 0.12, 1.1, 9.3]}, "conductivity_over_relaxation_time_by_axis_1e18_per_ohm_m_s": {"best conducting": {"300 K": [0.046, 0.46, 4.4, 30], "600 K": [0.035, 0.35, 3.4, 25], "900 K": [0.027, 0.27, 2.6, 20]}, "second": {"300 K": [0.0084, 0.084, 0.81, 7.1], "600 K": [0.0075, 0.075, 0.74, 6.7], "900 K": [0.0067, 0.067, 0.66, 6.0]}, "third": {"300 K": [0.0015, 0.015, 0.13, 1.0], "600 K": [0.0013, 0.013, 0.13, 1.5], "900 K": [0.0016, 0.016, 0.16, 1.9]}}, "fermi_level_below_the_valence_band_top_eV": {"300 K": [-0.12, -0.06, 0.01, 0.14], "600 K": [-0.29, -0.17, -0.05, 0.12], "900 K": [-0.49, -0.31, -0.13, 0.09]}, "conductivity_mass_in_electron_masses": {"300 K": [1.5, 1.5, 1.6, 2.2], "600 K": [1.9, 1.9, 2.0, 2.6], "900 K": [2.4, 2.4, 2.5, 3.0]}, "seebeck_mass_in_electron_masses": {"300 K": [2.3, 2.3, 2.3, 1.5], "600 K": [2.0, 2.0, 2.0, 1.7], "900 K": [1.9, 1.9, 1.9, 1.8]}, "highest_power_factor_over_relaxation_time_1e10_W_per_m_K2_s": {"300 K": 8.2, "600 K": 14, "900 K": 18}, "doping_at_that_power_factor_per_cm3": {"300 K": 2e+20, "600 K": 3e+20, "900 K": 6e+20}, "seebeck_coefficient_at_that_power_factor_microvolt_per_K": {"300 K": 170, "600 K": 177, "900 K": 179}, "gap_of_these_bands_eV": 2.74}, "structure": {"cell": {"a": 8.712, "b": 7.338, "c": 7.202, "beta": 98.09}, "sites": [["La", "4e", 0.083, 0.1306, 0.3098], ["La", "4e", 0.3606, 0.5558, 0.2474], ["O", "4e", 0.117, 0.0876, 0.65], ["S", "4e", 0.1717, 0.6522, 0.554], ["S", "4e", 0.421, 0.2269, 0.4731]], "relaxed_in": "r²SCAN", "starting_structure": "a calculated one from the Materials Project"}, "ground_state": {"method": "r²SCAN", "program": "dft", "energy_above_hull_meV_per_atom": 0, "magnetic_order": "none"}, "notes_on_the_results": {"notes": ["The bands have a gap of 2.74 eV, against a gap of 2.74 eV without spin–orbit coupling. r²SCAN puts empty f bands too low and filled ones too high, so these results would be unreliable if the narrow f bands of La lay near a band edge, which this calculation doesn't tell.", "Within 0.3 eV of their top, the valence bands have maxima at Γ (one valley).", "The sums count the calculated bands' states within 1.2 eV of the band edges, with BoltzTraP2's limit on the Fermi function's argument (fd._FD_XMAX) set to 60. For the second set, our script finds the mean squared velocity at each energy in bins of 0.005 meV, on up to eight randomly shifted k-meshes.", "BoltzTraP2 interpolated the bands from 905 k-points that symmetry leaves distinct, and misses further points near the edges by about 1 meV. The crystal's lattice planes lie up to 8.6 Å apart, so each k-point near a band edge was put on a line of 16 across the zone, at right angles to those planes. As a check, the sums were repeated with lines of half as many, and with a Fourier series that is smoother from one line to the next, each time with other random shifts. That changes the given tables of Seebeck coefficients and conductivities by 3% or less, with a coefficient's size taken as at least 86 μV/K and at most 500.", "The values without an axis are for grains of all orientations side by side. In so low a symmetry the axes are the conductivity's principal ones, which are found anew at each doping and temperature. It can conduct under 5% as well along the third as it does at best, so the coefficient there is of little use.", "The remaining notes are on the crystal's structure and ground state.", "Learned potentials relaxed some other structures of this formula and put them higher, and DFT didn't calculate them, so one may still be lower."]}, "run_times": {"this_property": ["r²SCAN+SOC single point with band energies, 3 runs (20 atoms, 24 k-points): from 42 s (bands at 28 k-points) to 3.7 min (bands at 158 k-points) on 16 vCPUs, summing to 5.3 min.", "r²SCAN+SOC single point with band energies, 3 runs (20 atoms, 24 k-points): from 6.4 min (bands at 219 k-points) to 12 min (bands at 218 k-points) on 16 vCPUs (Intel Xeon), summing to 27 min.", "BoltzTraP2, band interpolation and Boltzmann transport, 3 runs (20 atoms, 24 bands): from 23 s (457 irreducible k-points) to 29 s (905 irreducible k-points) on 4 vCPUs (AMD EPYC), summing to 79 s.", "BoltzTraP2, band interpolation and search for valleys (20 atoms, 24 bands, 255 irreducible k-points): 2 s on 4 vCPUs (Intel Xeon).", "Together these used 8.7 vCPU-hours."]}}